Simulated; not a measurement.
{"formula": "Ca3Al2Si3O12", "space_group": "Ia-3d", "property": "the electronic and static permittivities, Born charges and optical vibrations at Γ", "method": {"name": "the dielectric response, starting from the crystal as relaxed in r²SCAN", "program": "our DFT code", "run_in": "r²SCAN", "as_run": ["Our DFT code calculated the response to a field and the vibrations at Γ by perturbation theory in r²SCAN, for the relaxed crystal."], "by_quantity": ["birefringence: r²SCAN, of the electrons alone, at long wavelengths; in size", "refractive index: r²SCAN, of the electrons alone, at long wavelengths"], "in_general": "Perturbation theory gives the electronic permittivity and, except in most magnets, the Born charges. Where it can't take the ground state's functional, another stands in. Harmonic vibrations give the ions' part. Against measurements, r²SCAN's electronic permittivity was typically 5% off (HSE06's 2%), at worst 31% high or 66% low, and the top frequency 3%. Across 120 crystals, r²SCAN's static permittivity was typically 4% off below 20, and 21% above. Our DFT code gives the electrons' response and force constants. A repeat uses VASP. Our own scripts take slopes where runs give only forces or Berry phases, impose symmetry and sum rules, find the modes, and apply Gonze and Lee's formulas."}, "notes": ["Our DFT code calculated the response to a field and the vibrations at Γ by perturbation theory in r²SCAN, for the relaxed crystal."], "values": {"electronic_permittivity": 3.05, "static_permittivity": 8.6, "refractive_index": 1.747, "birefringence": 0, "lowest_optical_vibration_at_Γ_in_cm⁻¹": 153, "highest_vibration_at_Γ_without_the_longitudinal_shift_in_cm⁻¹": 1008, "highest_vibration_at_Γ_with_the_longitudinal_shift_in_cm⁻¹": 1008}, "structure": {"cell": {"a": 11.846}, "sites": [["Ca", "24c", 0.125, 0, 0.25], ["Al", "16a", 0, 0, 0], ["Si", "24d", 0.375, 0, 0.25], ["O", "96h", 0.0383, 0.0451, 0.6512]], "relaxed_in": "r²SCAN", "starting_structure": "a measured one from the Crystallography Open Database"}, "notes_on_the_results": {"notes": ["Electronic permittivity ε∞, with the ions held: 3.05. Well below the gap and above the vibrations, the mean gives a refractive index of 1.747.", "Born charges in e, as means over directions: Ca +2.39 (principal values +2.09, +2.42 and +2.66), Al +3.19, Si +3.17, O −1.92 (principal values −2.47, −1.69 and −1.59).", "Static permittivity, with the ions free and the cell held: 8.64. Of the 5.58 that the ions add to the mean, 1.90 comes from the vibration at 438 cm⁻¹ (kinetic energy 48% Al, 33% O and 17% Ca), 1.20 from that at 390 cm⁻¹ (50% O and 40% Al) and 0.53 from that at 183 cm⁻¹ (41% O, 28% Ca, 16% Si and 15% Al). The lowest vibration that adds 0.1 or more is at 153 cm⁻¹ (73% Ca, 16% O and 11% Al), and adds 0.22. The polar vibrations' mean frequency, weighted by what each adds and taken over inverse squares, is 309 cm⁻¹.", "Optical vibrations at Γ, without the longitudinal shift, run from 153 to 1008 cm⁻¹, and number 237. The lowest one's kinetic energy is 73% Ca, 16% O and 11% Al, and the highest one's 60% O and 39% Si. With the field that a long polar wave brings, the polar vibrations reach 1001 cm⁻¹ at most, so the highest frequency is still the 1008 of one that isn't polar."]}, "run_times": {"this_calculation": ["Our DFT code, r²SCAN DFPT Γ-point phonons, permittivity and Born charges with their ground state (80 atoms, 3×3×3 k-mesh, 3×3×3 k-mesh for the density and further k-points of its own for the field's response): 9.0 min on 16 vCPUs (Intel Xeon)."]}}